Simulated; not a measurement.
{"material": "rutile TiO₂ with 1 B for Ti and 1 interstitial H in 8 formula units, in the lowest arrangement found, stress-free", "wanted": "its energy against competing phases", "series": ["rutile TiO₂ with 1 M for Ti and 1 interstitial H in 8 formula units, in the lowest arrangement found, stress-free: M changes", "rutile TiO₂ with n times 1 B for Ti and 1 interstitial H, in the lowest arrangement found, stress-free: the share changes", "rutile TiO₂ with 1 B for Ti in 8 formula units, made neutral, in the lowest arrangement found, stress-free: what makes it neutral changes"], "method": "Plane-wave PAW DFT in VASP 6.6.1 (a patched build, r10), at 0 K and without spin, in a neutral periodic cell, Ti₇BHO₁₆. It has a cutoff of 600 eV, mostly the GW potentials, a correction for Pulay stress, and 16 k-points, moved a quarter of a step off Γ. The learned potential PET-MAD relaxed all 5 distinct arrangements of the added and missing atoms. It then searched for distortions from 184 shaken starts, and PBEsol relaxed its lowest 5 minima and went on from the lowest. The arrangements had two searches, of which the second and longer favoured symmetric ones, and replaced the first only if PBEsol put it 3 meV per formula unit lower. Each functional relaxed the atoms and the lattice itself, and went on downhill wherever a vibration at Γ was unstable, alone or with a strain, whose stiffness was taken from the learned potential. So only distortions with this cell's period were tried. Each other phase has its own search and relaxations, in a cell and on a k-mesh of its own. HSE06's energies are for the r²SCAN+rVV10 structures, as PBEsol's on a fine k-mesh plus the hybrid's change from it on a coarse one.", "definitions": "A formula unit is that of the undoped host, TiO₂, with its share of any added or missing atoms. Energies have no zero-point or thermal part, and no surfaces. A cell's framework is the bonds of the cations on Ti's sites, up to 1.3 times each one's mean length. The cell counts as its phase while it keeps most of the ideal framework's bonds, gains few others, and keeps roughly its shape, so it may be tilted, distorted, or rebuilt around a dopant. Coordinations are Hoppe's effective ones.", "known_errors": ["Against measurements, where the first method is judged by marks that were set beforehand.", "The enthalpy from undoped rutile to anatase, brookite and α-PbO₂-type TiO₂, in r²SCAN+rVV10, PBEsol, the LDA and HSE06: 3 changes are off by 169%, 287%, 240% and 305% of their mean size (mark 50%); the sign is right in 0, 0, 0 and 0 of 3 (mark 100%). That misses.", "Every method here puts undoped anatase, brookite and α-PbO₂-type TiO₂ below rutile, though all three are measured to lie above it.", "In four cases, finer k-meshes moved these energies by up to 1.5 meV per formula unit (6% of that difference), and HSE06's by up to 4 meV (1% of that one).", "A doped cell is one arrangement, and not an average over them. So the arrangement, and the cell's shape, can decide the sign of a change, and of a trend with the share.", "The learned potential slightly favours polar forms. Of the first 135 cells that were searched again from another seed, two ended lower, by 1 and 4 meV per formula unit. "], "the anatase phase's energy over the rutile one's, in meV per formula unit": {"r²SCAN+rVV10": 38.0, "PBEsol": -13.5, "LDA": 11.6, "HSE06": -33.8, "methods_agree_on_the_sign": "no"}, "changes": {"from": "rutile TiO₂, stress-free", "the anatase phase's energy over the rutile one's, in meV per formula unit": {"r²SCAN+rVV10": 42.3, "PBEsol": 49.3, "LDA": 46.2, "HSE06": 57.5, "methods_agree_on_the_sign": "yes"}}, "each_phase_in_r²SCAN+rVV10": {"rutile": {"space_group": "P1", "a_b_c_A": [4.587, 4.674, 2.913], "volume_per_formula_unit_A3": 31.22, "mean_bond_A_and_coordination": {"B": [1.388, 3.0], "Ti": [1.94, 5.6], "H": [0.983, 1.0]}, "framework's_bonds": {"ideal": 48, "lost": 3, "new": 0}, "largest_shift_from_an_ideal_site_A": 1.17, "HSE06_gap_eV": 3.74}, "anatase": {"space_group": "P1", "a_b_c_A": [3.78, 3.77, 9.504], "volume_per_formula_unit_A3": 33.84, "mean_bond_A_and_coordination": {"Ti": [1.936, 5.6], "B": [1.377, 3.0], "H": [0.988, 1.0]}, "framework's_bonds": {"ideal": 48, "lost": 3, "new": 0}, "largest_shift_from_an_ideal_site_A": 1.12, "HSE06_gap_eV": 3.63}}, "run_times": ["a search with the learned potential PET-MAD, 2 runs (25 atoms): 116 to 190 s each on 16 vCPUs (AMD EPYC).", "a search with the learned potential PET-MAD, 2 runs (25 atoms): 120 to 213 s each on 32 vCPUs (AMD EPYC, Intel Xeon).", "PBEsol relaxation in VASP, 12 runs (25 atoms): 136 to 522 s each on 16 vCPUs (AMD EPYC, Intel Xeon).", "PBEsol forces on displaced atoms in VASP, 18 runs (25 atoms): 644 to 1,411 s each on 16 vCPUs (AMD EPYC, Intel Xeon).", "r²SCAN+rVV10 relaxation in VASP, 2 runs (25 atoms): 975 to 1,309 s each on 16 vCPUs (AMD EPYC).", "PBEsol permittivity and Born charges by perturbation theory in VASP, 3 runs (25 atoms): 439 to 775 s each on 16 vCPUs (AMD EPYC).", "r²SCAN+rVV10 forces on displaced atoms in VASP, 14 runs (25 atoms): 392 to 1,050 s each on 16 vCPUs (AMD EPYC, Intel Xeon).", "r²SCAN+rVV10 relaxation under constant forces in VASP, 2 runs (25 atoms): 1,081 to 1,487 s each on 16 vCPUs (AMD EPYC, Intel Xeon).", "r²SCAN+rVV10 levels on a fine mesh in VASP (25 atoms): 396 s on 16 vCPUs (AMD EPYC).", "PBEsol relaxation under constant forces in VASP, 2 runs (25 atoms): 341 to 346 s each on 16 vCPUs (AMD EPYC, Intel Xeon).", "PBEsol levels on a fine mesh in VASP, 3 runs (25 atoms): 233 to 254 s each on 16 vCPUs (AMD EPYC, Intel Xeon).", "LDA relaxation in VASP, 2 runs (25 atoms): 294 to 319 s each on 16 vCPUs (AMD EPYC).", "LDA forces on displaced atoms in VASP, 10 runs (25 atoms): 124 to 929 s each on 16 vCPUs (AMD EPYC, Intel Xeon).", "LDA permittivity and Born charges by perturbation theory in VASP (25 atoms): 672 s on 16 vCPUs (AMD EPYC).", "LDA relaxation under constant forces in VASP, 2 runs (25 atoms): 238 to 544 s each on 16 vCPUs (AMD EPYC).", "LDA levels on a fine mesh in VASP (25 atoms): 248 s on 16 vCPUs (AMD EPYC).", "HSE06 single point in VASP, 2 runs (25 atoms): 686 to 778 s each on 32 vCPUs (AMD EPYC).", "dielectric-dependent hybrid single point in VASP (25 atoms): 579 s on 32 vCPUs (AMD EPYC).", "r²SCAN+rVV10 permittivity and Born charges in finite fields in VASP (25 atoms): 1,079 s on 32 vCPUs (Intel Xeon)."]}